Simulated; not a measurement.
{"formula": "CsSrSmBr6", "space_group": "P-31c", "property": "effective masses", "method": {"name": "r²SCAN+rVV10 without spin–orbit coupling or phonons, as the bare bands' conductivity masses, averaged over each edge's carriers at 300 K", "program": "Our DFT code and BoltzTraP2 26.3.1"}, "notes": ["A carrier's mass is the harmonic mean over directions.", "The distance to the next band is the least at one k-point, among the states within 0.1 eV of the edge.", "Real 4f levels, which are left out, can lie within the gap, and then take the place of a band edge.", "Coordinates of k are in the reciprocal axes of the conventional cell.", "The remaining notes are on the crystal's structure and ground state.", "Sm is calculated as trivalent, with its 4f electrons held in the core, so their moment and levels are left out. Its PAW file is pslibrary's, regenerated with an added f projector that was set by agreement with VASP.", "Sm's empty 4f level may really lie below the conduction band, and narrow the gap.", "The gap in r²SCAN+rVV10 is usually too narrow, unless a real 4f level lies inside it."], "caution": "Some of these results are doubtful; see the notes after them.", "values": {"electron_mass_mₑ": 9.5, "electron_masses_by_direction_mₑ": {"in the ab plane": 8.6, "along c": 12}, "electron_density_of_states_mass_mₑ": 14, "effective_density_of_conduction_states_at_300_K_per_cm3": 1.3e+21, "conduction_bottom_at": "near k = (0.24, 0.24, 0.22)", "distance_to_the_next_conduction_band_eV": 0.0, "hole_mass_mₑ": 5.4, "hole_masses_by_direction_mₑ": {"in the ab plane": 11, "along c": 2.7}, "hole_density_of_states_mass_mₑ": 12, "effective_density_of_valence_states_at_300_K_per_cm3": 1.1e+21, "valence_top_at": "near k = (0.3, 0, 0)", "distance_to_the_next_valence_band_eV": 0.0}, "structure": {"cell": {"a": 7.762, "c": 14.48}, "sites": [["Cs", "2b", 0, 0, 0], ["Sr", "2c", "1/3", "2/3", 0.25], ["Sm", "2d", "2/3", "1/3", 0.25], ["Br", "12i", 0.017, 0.3942, 0.6332]], "relaxed_in": "r²SCAN+rVV10", "starting_structure": "a calculated one from the Alexandria database"}, "ground_state": {"method": "r²SCAN+rVV10", "program": "our DFT code", "energy_above_hull_meV_per_atom": 63, "magnetic_order_without_4f_moments": "none"}, "notes_on_the_results": {"on_the_method": {"known_error": "We have no test on bands as narrow as its electrons' and holes', whose masses depend strongly on the functional, and whose real carriers often hop as small polarons."}}, "run_times": {"this_property": ["Our DFT code, r²SCAN+rVV10 single point with band energies, 6 runs (18 atoms, 18 k-points): from 10 s (bands at 12 k-points) to 1.8 min (bands at 320 k-points) on 16 vCPUs, summing to 4.2 min.", "Our DFT code, r²SCAN+rVV10 single point with band energies (18 atoms, 18 k-points, bands at 1 k-point): 20 s on 4 vCPUs (Intel Xeon).", "BoltzTraP2, band interpolation and Boltzmann transport (18 atoms, 21 bands, 341 irreducible k-points): 9 s on 4 vCPUs (Intel Xeon).", "Together these used 70 vCPU-minutes."]}}